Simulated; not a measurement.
{"material": "amorphous W₆₁Al₂₆Ti₁₃", "family": "amorphous metals", "design": {"base": "W", "second": "Al", "second_percent": 26, "third": "Ti", "third_percent": 13, "fourth": null, "fourth_percent": 0}, "nominal_atomic_percent": {"Al": 26.0, "Ti": 13.0, "W": 61.0}, "method": "One cell of this glass, which learned potentials quenched from the melt and DFT then relaxed. One cell's values scatter about the glass's. So fast a quench leaves more disorder than a real glass has, and the composition may really crystallise or unmix. VASP then calculated the cells in r²SCAN at one k-point, without spin. A cell counts as relaxed if no force is over 0.15 eV/Å. For the moduli, our DFT code relaxed the atoms of this cell further, to a tolerance of 0.01 eV/Å, in r²SCAN at one k-point, at VASP's volume and with spin treated as in VASP. No atom moved by more than 0.04 Å. Our DFT code then relaxed the atoms again under each of six strains, at ±1%. A cell gives no moduli if an atom then moves by over 0.15 Å. One k-point is coarse for a metal, so a finer mesh could move the moduli either way. The moduli are Voigt's averages, an upper bound. Neighbours are counted within the mean of their solid-angle shells, and their means are over the atoms. The mean bond length averages each kind of bond's median. The formation energy is from the elements' crystals and molecules, whose runs had their own cutoff and k-meshes, with no correction.", "check_against_measurements": {"summary": "Against measurements on amorphous metals, this method's mean error, and its root-mean-square error in a change, were: density 3% high and 9% (31 cases); Young's modulus 9% low and 17% (58 cases, and 2 with no value). Over amorphous materials of all sorts, they were 1% high and 2% for 50 bond lengths, and 1% high and 13% for 53 coordination numbers. No formation energy or thermal conductivity was compared. Magnetisations were compared almost only for alloys rich in Fe, Co and Ni. The spins start parallel, so a dilute alloy can keep a moment here and really be no ferromagnet, as Co₄₅Y₅₅ did, with 0.12 T. Moduli for which DFT relaxed the atoms under strain, as here, weren't compared with measurements. In those that were, a learned potential proposed how the atoms shift, which relaxes them less fully, and so gives stiffer values. So this record's method is probably further below measured moduli, on average, than that comparison shows.", "properties": {"density": {"bar": "missed, with an error in a change of 9%, against a bar of 5.5% and 80% for predicting no change", "least_change_taken_as_resolved": "10%"}, "Young's modulus": {"bar": "unchecked", "least_change_taken_as_resolved": "22%"}}}, "atoms_in_the_cell": {"Al": 26, "Ti": 13, "W": 61}, "density_g_per_cm3": 13.042, "youngs_modulus_gpa": 172.663, "mean_coordination": 12.7, "mean_bond_length_angstrom": 2.851, "formation_energy_ev_per_atom": 0.152, "bulk_modulus_gpa": 204.432, "shear_modulus_gpa": 63.515, "failures": [], "structure_from_the_learned_potential": {"cubic_cell_side_angstrom": 11.694, "positions_angstrom": {"Al": [[2.208, 8.954, 0.103], [2.386, 10.736, 6.55], [0.68, 8.791, 6.626], [7.619, 3.949, 10.849], [5.809, 7.658, 9.376], [3.849, 8.081, 7.626], [11.514, 3.978, 0.458], [8.837, 10.305, 5.051], [2.598, 11.527, 10.883], [5.536, 3.044, 9.192], [0.183, 10.358, 11.063], [6.856, 5.096, 4.128], [10.856, 5.93, 8.245], [3.398, 2.22, 3.646], [8.969, 9.617, 2.386], [3.785, 6.121, 1.092], [10.571, 8.553, 4.154], [10.336, 1.464, 7.728], [5.692, 6.448, 6.212], [7.263, 2.907, 2.204], [9.939, 2.271, 2.014], [3.822, 2.856, 7.292], [9.723, 11.486, 10.078], [1.421, 3.501, 4.928], [4.301, 10.543, 1.039], [9.066, 3.757, 8.393]], "Ti": [[2.809, 2.596, 9.961], [3.163, 8.311, 2.527], [7.313, 10.125, 9.772], [3.202, 7.169, 10.233], [6.07, 9.631, 2.909], [10.195, 11.535, 1.004], [8.605, 10.849, 7.631], [1.479, 9.454, 4.211], [8.373, 1.272, 5.948], [1.304, 1.752, 6.971], [10.864, 1.854, 4.682], [9.942, 5.527, 10.648], [4.827, 3.893, 2.507]], "W": [[3.524, 0.481, 8.493], [8.797, 7.648, 8.968], [3.673, 10.95, 3.613], [2.907, 6.804, 5.422], [0.083, 7.672, 10.48], [2.531, 5.108, 3.102], [7.057, 10.16, 0.579], [4.208, 4.436, 5.195], [7.796, 1.053, 0.317], [10.834, 11.227, 3.484], [8.979, 4.734, 1.458], [0.555, 1.409, 11.558], [0.932, 2.267, 2.443], [6.151, 2.306, 4.609], [1.92, 9.573, 9.072], [9.832, 2.389, 10.824], [8.509, 5.752, 6.476], [5.402, 2.727, 0.173], [8.786, 3.413, 4.344], [11.28, 4.425, 3.178], [6.554, 3.733, 6.727], [6.384, 11.035, 5.275], [0.725, 0.402, 9.06], [8.163, 0.472, 3.09], [5.08, 6.792, 3.42], [3.402, 1.413, 1.102], [7.7, 7.367, 2.162], [0.752, 6.893, 3.41], [5.366, 8.04, 0.453], [4.123, 5.351, 8.169], [9.525, 6.089, 4.095], [1.58, 6.98, 8.098], [9.737, 8.166, 6.615], [5.06, 5.218, 10.647], [2.486, 3.81, 0.777], [1.539, 11.127, 1.735], [1.533, 5.147, 10.103], [4.559, 8.924, 5.179], [6.396, 5.327, 1.235], [11.263, 11.066, 6.111], [7.648, 6.874, 11.239], [1.136, 6.354, 0.835], [5.2, 10.282, 7.73], [10.278, 6.9, 1.467], [6.067, 1.078, 7.442], [1.623, 4.498, 7.409], [10.769, 3.934, 6.253], [1.522, 0.569, 4.423], [7.085, 8.615, 7.077], [0.024, 9.069, 1.751], [10.842, 9.413, 8.77], [4.43, 9.707, 10.202], [11.657, 6.378, 5.765], [4.186, 0.751, 5.67], [11.675, 3.301, 9.191], [5.638, 0.782, 2.399], [7.075, 5.541, 8.664], [7.455, 7.892, 4.633], [9.506, 8.928, 11.482], [7.827, 1.469, 9.204], [5.283, 0.486, 10.539]]}}, "structure_relaxed_by_dft": {"cubic_cell_side_angstrom": 11.687, "positions_angstrom": {"Al": [[2.174, 8.957, 0.122], [2.278, 10.738, 6.582], [0.788, 8.668, 6.542], [7.6, 3.976, 10.827], [5.869, 7.737, 9.439], [3.857, 8.095, 7.629], [11.505, 4.024, 0.46], [8.819, 10.262, 5.039], [2.604, 11.541, 10.883], [5.551, 2.979, 9.22], [0.175, 10.349, 11.022], [6.836, 5.081, 4.185], [10.893, 5.904, 8.238], [3.4, 2.175, 3.744], [8.925, 9.586, 2.373], [3.796, 6.076, 1.093], [10.588, 8.606, 4.195], [10.397, 1.366, 7.619], [5.681, 6.471, 6.239], [7.238, 2.9, 2.272], [9.906, 2.28, 2.0], [3.899, 2.811, 7.218], [9.858, 11.533, 9.938], [1.398, 3.565, 4.932], [4.265, 10.53, 1.057], [9.049, 3.807, 8.385]], "Ti": [[2.811, 2.603, 9.892], [3.148, 8.294, 2.517], [7.383, 10.238, 9.782], [3.224, 7.175, 10.289], [6.014, 9.591, 2.942], [10.069, 11.519, 0.908], [8.561, 10.789, 7.606], [1.433, 9.526, 4.167], [8.402, 1.207, 5.882], [1.351, 1.743, 6.875], [10.872, 1.884, 4.627], [9.9, 5.513, 10.609], [4.803, 3.887, 2.62]], "W": [[3.524, 0.467, 8.473], [8.835, 7.583, 8.973], [3.635, 10.966, 3.58], [2.889, 6.839, 5.425], [0.091, 7.621, 10.486], [2.509, 5.149, 3.116], [6.982, 10.155, 0.561], [4.206, 4.499, 5.196], [7.757, 1.139, 0.293], [10.783, 11.22, 3.431], [8.955, 4.732, 1.422], [0.524, 1.424, 11.504], [0.938, 2.342, 2.421], [6.061, 2.277, 4.714], [1.964, 9.535, 9.117], [9.798, 2.45, 10.838], [8.5, 5.77, 6.434], [5.396, 2.809, 0.238], [8.799, 3.454, 4.327], [11.236, 4.411, 3.17], [6.574, 3.75, 6.767], [6.422, 11.007, 5.307], [0.838, 0.355, 8.999], [8.173, 0.484, 3.099], [5.042, 6.76, 3.48], [3.403, 1.402, 1.091], [7.647, 7.356, 2.17], [0.734, 6.952, 3.403], [5.354, 8.033, 0.547], [4.146, 5.317, 8.142], [9.499, 6.141, 4.06], [1.627, 6.935, 8.154], [9.775, 8.149, 6.616], [5.086, 5.232, 10.602], [2.484, 3.785, 0.771], [1.457, 11.178, 1.695], [1.535, 5.133, 10.099], [4.544, 8.97, 5.196], [6.359, 5.286, 1.269], [11.22, 10.932, 6.034], [7.648, 6.881, 11.3], [1.168, 6.379, 0.892], [5.252, 10.269, 7.79], [10.26, 6.874, 1.451], [6.108, 1.062, 7.441], [1.664, 4.456, 7.428], [10.745, 3.905, 6.263], [1.476, 0.574, 4.368], [7.12, 8.581, 7.102], [11.648, 9.1, 1.718], [10.94, 9.355, 8.712], [4.451, 9.743, 10.222], [11.666, 6.274, 5.745], [4.186, 0.58, 5.722], [11.641, 3.245, 9.119], [5.613, 0.786, 2.378], [7.03, 5.571, 8.658], [7.419, 7.874, 4.655], [9.443, 8.974, 11.416], [7.958, 1.486, 9.134], [5.283, 0.507, 10.697]]}}, "run_times": ["tight r²SCAN relaxation in our DFT code, 5 runs (100 atoms): 26 to 83 s each on 16 vCPUs (AMD EPYC).", "r²SCAN relaxations in our DFT code at a strain of each sign, 18 runs (100 atoms): 48 to 294 s each on 16 vCPUs (AMD EPYC)."]}